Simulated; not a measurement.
{"formula": "Rh2TeSeBr2", "space_group": "Cm", "property": "orbital make-up of the electronic states", "method": {"name": "r²SCAN+rVV10, with Löwdin's projections of the states", "program": "our DFT code", "known_error": "In our tests on 61 crystals, our DFT code and VASP agreed within 0.05 eV on a centre and 1 point on a share nine times in ten, but another choice of orbitals often changes a share by 10 to 60% of itself, and typically moves a centre by 0.1 eV, or by 0.3 for an early metal's d and 0.7 for a metal's p."}, "notes": ["Our DFT code projects the states on free atoms' orbitals, made orthogonal by Löwdin's method, and our own script averages over energy, so counts and shares are approximate.", "A shell's centre is the mean energy of the middle 80% of its filled states, over all its element's atoms, and its marks are the means around their 10% and 90% points. Its count includes its share of the bonds, so a formally empty shell has one too.", "The shares of the highest filled and the lowest empty state are means over any states that are degenerate with them. Those within 0.3 eV can differ, since a flatter band nearby can outweigh that state.", "The rest of the states lies in shells that aren't named, such as most elements' outer s, or in no orbital, as between the atoms. Most metals' empty p shells aren't projected on, so their neighbours' counts and shares take in part of that weight.", "These states are calculated without spin–orbit coupling, which would split Br 4p, Se 4p and Te 5p."], "caution": "The crystal's structure or ground state is in some doubt; see the notes after the results.", "values": {"filled_shells": {"Rh 4d": {"electrons_per_atom": 8.1, "centre_eV": -2.3, "lower_mark_eV": -4.8, "upper_mark_eV": -0.7}, "Te 5s": {"electrons_per_atom": 1.8, "centre_eV": -11.48, "lower_mark_eV": -11.9, "upper_mark_eV": -7.5}, "Te 5p": {"electrons_per_atom": 3.8, "centre_eV": -3.21, "lower_mark_eV": -5.4, "upper_mark_eV": -0.8}, "Se 4p": {"electrons_per_atom": 4.2, "centre_eV": -3.43, "lower_mark_eV": -5.3, "upper_mark_eV": -0.8}, "Br 4p": {"electrons_per_atom": 5.3, "centre_eV": -3.69, "lower_mark_eV": -5.4, "upper_mark_eV": -1.1}}, "shares_within_0.3_eV_of_the_valence_band_top_percent": {"Rh 4d": 52, "Br 4p": 18, "Se 4p": 14, "Te 5p": 12, "Te 5s": 1, "the rest": 3}, "shares_within_0.3_eV_of_the_conduction_band_bottom_percent": {"Rh 4d": 50, "Te 5p": 19, "Se 4p": 16, "Br 4p": 9, "Te 5s": 1, "the rest": 7}, "shares_of_the_highest_filled_state_percent": {"Rh 4d": 49, "Se 4p": 18, "Te 5p": 17, "Br 4p": 13, "Te 5s": 1, "the rest": 2}, "shares_of_the_lowest_empty_state_percent": {"Rh 4d": 50, "Te 5p": 22, "Se 4p": 17, "Br 4p": 4, "the rest": 8}}, "structure": {"cell": {"a": 13.274, "b": 3.641, "c": 6.663, "beta": 117.08}, "sites": [["Rh", "2a", 0, 0, 0], ["Rh", "2a", 0.4974, 0, 0.4854], ["Te", "2a", 0.6173, 0, 0.2741], ["Se", "2a", 0.8984, 0, 0.2261], ["Br", "2a", 0.1178, 0, 0.7797], ["Br", "2a", 0.3704, 0, 0.7013]], "relaxed_in": "r²SCAN+rVV10", "starting_structure": "a calculated one from the Open Quantum Materials Database"}, "ground_state": {"method": "r²SCAN+rVV10", "program": "our DFT code", "energy_above_hull_meV_per_atom": 11, "magnetic_order": "none"}, "notes_on_the_results": {"notes": ["Energies are from the valence-band top, and states are counted down to −12 eV, or −17 for Te 5s, Te 5p, Se 4p and Br 4p. A shell may have gaps between its marks, so its centre is a mean and needn't be a level. Weight in a distant band can pull a mark far out, and the centre too.", "The remaining notes are on the crystal's structure and ground state.", "In our tests on compounds of Rh, Ir, Pd, Pt or Au with oxygen or a halogen, so narrow a gap in r²SCAN+rVV10 was typically 45 to 65% narrower than HSE06's, which may itself be too wide."]}, "run_times": {"this_property": ["Our DFT code, r²SCAN+rVV10 single point with density of states (6 atoms, 405 k-points, 2,560-point k-mesh for the density of states): 76 s on 16 vCPUs (Intel Xeon)."]}}